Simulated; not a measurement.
{"formula": "Li2MgTeSe4", "space_group": "Imma", "property": "refractive index and optical absorption", "method": {"name": "r²SCAN by independent particles, moved to HSE06's gap, without excitons, local fields, phonons or spin–orbit coupling", "program": "dft", "known_error": "In our tests on 54 crystals with direct gaps over 1.2 eV, it missed the refractive index measured below the gap by 3% on average, while Abbe numbers were about a quarter too high, and absorption near the edge was often only half the measured."}, "notes": ["If p, d or f levels of Te form a band edge, spin–orbit coupling mixes them, which can brighten a weak or forbidden transition, though not one that parity forbids, and can shrink the spread between polarisations.", "Coordinates of k are in the reciprocal axes of the conventional cell."], "caution": "Some of these results are doubtful; see the notes after them.", "values": {"refractive_index_at_long_wavelengths": 3.47, "electronic_permittivity": 12.1, "refractive_index_at_589_nm": 4.78, "refractive_index_at_589_nm_by_polarisation": {"along a": 4.32, "along b": 5.58, "along c": 4.34}, "birefringence_at_long_wavelengths": 0.206, "birefringence_at_589_nm": 1.264, "abbe_number": null, "onset_of_direct_absorption_at_1_per_μm_eV": 1.47, "onset_above_band_gap_eV": 0.78, "onset_of_direct_absorption_at_10_per_μm_eV": 1.88, "direct_absorption_at_589_nm_per_μm": 22, "efficiency_of_an_ideal_solar_cell_0.5_μm_thick_by_direct_absorption_percent": 11.1}, "structure": {"cell": {"a": 7.87, "b": 7.89, "c": 11.129}, "sites": [["Li", "4a", 0, 0, 0], ["Li", "4c", 0.25, 0.25, 0.25], ["Mg", "4d", 0.25, 0.25, 0.75], ["Te", "4b", 0, 0, 0.5], ["Se", "8h", 0, 0.0074, 0.7499], ["Se", "8i", 0.2472, 0.25, -0.0008]], "relaxed_in": "r²SCAN", "starting_structure": "a calculated one from the Alexandria database"}, "ground_state": {"method": "r²SCAN", "program": "dft", "energy_above_hull_meV_per_atom": 40, "magnetic_order": "none"}, "notes_on_the_results": {"notes": ["Every transition is moved up by 0.34 eV, which makes the least direct gap 1.39 eV, as in HSE06. The band gap in HSE06 is 0.69 eV, and without phonons nothing is absorbed between the two.", "The transition across r²SCAN's least direct gap, at the zone-boundary point k = (0.5, 0, 0.5), is forbidden or nearly so: its Kane energy 2|p|²/m is under 0.01 eV. The first transition at that point whose mean Kane energy is 1 eV or more lies 0.07 eV higher.", "Some polarisation reaches 1 per μm at 1.45 eV, and at 1.67 eV all of them do, a spread of 0.22 eV. By axis, it is first reached at 1.67 eV along a, 1.45 eV along b and 1.45 eV along c.", "Up to 8 eV, the mean ε₂, smoothed by 0.1 eV, has peaks of 22 at 3.3 eV and 7.6 at 7.2 eV.", "Light of 589 nm lies above the direct gap, so the index there is the real part of a complex one, which we haven't tested and which can change fast with the wavelength. The mean index doesn't rise from 656 nm to 486, where it is 4.62 and 4.39, so it has no Abbe number.", "Sunlight (AM1.5G) offers 60.9 mA/cm² above the band gap of 0.69 eV, of which a film 500 nm thick on a mirror, with no reflection at its front, absorbs 30.4 by direct transitions. With only the radiative loss of a perfect absorber with that gap, a film's efficiency would be 11.1%. With so indirect a gap a real film also absorbs with a phonon's help, as silicon does, and could be far more efficient.", "Spin–orbit coupling, which is left out, narrows the least direct gap by 0.15 eV, and may move the onsets by as much.", "The onsets share the error of HSE06's gap. In our tests on 27 semiconductors to which it gave under 1 eV, HSE06 missed the measured gap by 0.2 eV on average.", "The remaining notes are on the crystal's structure and ground state.", "Without spin–orbit coupling, a narrow gap in r²SCAN of a compound of Sb, Te, Hg or Tl can be too wide as well as too narrow."]}, "run_times": {"this_property": ["HSE06 single point with band energies (16 atoms, 48 k-points, bands at 7 k-points): 37 s on 16 vCPUs (Intel Xeon).", "r²SCAN single point with independent-particle optics (16 atoms, 5×5×5 k-mesh, 162 bands, k·p interpolation between the k-points): 2.3 min on 4 vCPUs (Intel Xeon).", "r²SCAN single point with independent-particle optics (16 atoms, 5×5×5 k-mesh, 1 k-point for the optics, 24 empty bands): 40 s on 4 vCPUs (Intel Xeon).", "Together these used 22 vCPU-minutes."]}}